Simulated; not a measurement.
{"formula": "Ca3Y4Te8", "space_group": "C2/m", "property": "band gap", "method": {"name": "HSE06, without phonons or spin–orbit coupling, but for the values that name the coupling", "program": "dft", "known_error": "In our tests HSE06 closed several narrow gaps, of up to 0.3 eV, and an optical one of 0.75 eV. A zero can also be false where the real crystal has a lower symmetry."}, "notes": ["The calculation keeps the crystal's symmetry, so it could miss a gap that needs orbitals or charges to order, or atoms to pair."], "values": {"band_gap_eV": 0.0, "band_gap_with_spin_orbit_eV": 0.0}, "structure": {"cell": {"a": 12.371, "b": 12.39, "c": 8.723, "beta": 134.62}, "sites": [["Ca", "2a", 0, 0, 0], ["Ca", "4e", 0.25, 0.25, 0], ["Y", "2b", 0, 0.5, 0], ["Y", "2d", 0, 0.5, 0.5], ["Y", "4f", 0.25, 0.25, 0.5], ["Te", "4g", 0, 0.2513, 0], ["Te", "4h", 0, 0.2487, 0.5], ["Te", "4i", 0.2489, 0, 0.5037], ["Te", "4i", 0.2533, 0, 0.0016]], "relaxed_in": "r²SCAN+rVV10", "starting_structure": "a calculated one from the Alexandria database"}, "ground_state": {"method": "r²SCAN+rVV10", "program": "dft", "energy_above_hull_meV_per_atom": 22, "band_gap_eV": 0.0, "band_gap_with_spin_orbit_eV": 0.0, "magnetic_order": "none"}, "notes_on_the_results": {"notes": ["When HSE06 is made self-consistent with spin–orbit coupling, there is still no gap."]}, "run_times": {"this_property": ["HSE06 single point with band energies (15 atoms, 3×3×3 k-mesh, bands at 9 k-points): 53 s on 16 vCPUs (AMD EPYC).", "r²SCAN+SOC single point with band energies (15 atoms, 4×4×4 k-mesh, with a search for the band edges over many further k-points): 52 s on 16 vCPUs (AMD EPYC).", "HSE06+SOC single point with band energies (15 atoms, 3×3×3 k-mesh, bands at 3 k-points): 6.4 min on 16 vCPUs (AMD EPYC).", "r²SCAN single point (15 atoms, 3×3×3 k-mesh): 12 s on 4 vCPUs (AMD EPYC).", "r²SCAN single point (15 atoms, 192 k-points): 18 s on 16 vCPUs (AMD EPYC).", "r²SCAN single point with band energies (15 atoms, 5×5×5 k-mesh, bands at 146 k-points): 33 s on 16 vCPUs (AMD EPYC).", "Together these used 2.4 vCPU-hours."]}}